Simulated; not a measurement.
{"formula": "YCo2", "space_group": "P6/mmm", "property": "plasma frequency and Fermi velocity", "method": {"name": "r²SCAN", "program": "The DFT code and BoltzTraP2 26.3.1", "known_error": "In our tests on 28 metals, its plasma frequencies missed the measured ones by 13% in the median and were mostly too high, most of all in the magnets Fe and FeSn, at 1.7 and 2.6 times the measured."}, "notes": ["BoltzTraP2 interpolated the bands from 2496 irreducible k-points. The sums over the Fermi surface are at 300 K, without spin–orbit coupling. The plasma frequency is Drude's, unscreened. All electrons are taken to have one mean free path λ, which isn't calculated. Correlations that make electrons heavier are left out.", "These are the figures of the magnetic order that is given, and can change much with that order.", "The remaining notes are on the crystal's structure and ground state.", "r²SCAN puts the magnetic metals Cr, Fe and Co too low in energy beside many of their compounds, so one that has been made can seem unstable, most of all where that element is among its competing phases.", "r²SCAN can give a metal moments that are too large, or that the real one lacks, and can choose the wrong order."], "values": {"plasma_frequency_eV": 2.5, "rms_fermi_velocity_1e5_m_per_s": 4.05, "resistivity_times_mean_free_path_1e-16_ohm_m2": 33.3, "lowest_plasma_frequency_eV": 1.17, "highest_plasma_frequency_eV": 2.95, "resistivity_times_mean_free_path_along_best_axis_1e-16_ohm_m2": 24.7, "resistivity_times_mean_free_path_along_worst_axis_1e-16_ohm_m2": 111}, "structure": {"cell": {"a": 3.881, "c": 4.041}, "sites": [["Y", "1a", 0, 0, 0], ["Co", "2d", "1/3", "2/3", 0.5]], "relaxed_in": "r²SCAN", "starting_structure": "a calculated one from the Alexandria database"}, "ground_state": {"method": "r²SCAN", "program": "dft", "energy_above_hull_meV_per_atom": 23, "magnetic_order": "antiferromagnetic"}, "notes_on_the_results": {"notes": ["The plasma frequency is 2.95 eV in the ab plane and 1.17 along c, with a root mean square of 2.50. On their own k-mesh, these sums have 0.26 states per eV and atom at the Fermi level.", "The resistivity times λ is 24.7 × 10⁻¹⁶ Ω m² in the ab plane and 111 along c, with a harmonic mean of 33.3."]}, "run_times": {"this_property": ["r²SCAN single point with band energies (6 atoms, 1,014 k-points, bands at 76 k-points, spin-polarised): 21 s on 4 vCPUs (AMD EPYC).", "r²SCAN single point with band energies, 11 runs (6 atoms, 1,014 k-points, spin-polarised): from 10 s (bands at 427 k-points) to 19 s (bands at 832 k-points) on 16 vCPUs (AMD EPYC), summing to 2.7 min.", "BoltzTraP2, band interpolation and Boltzmann transport, 5 runs (6 atoms, 8 bands): from 6 s (76 irreducible k-points) to 71 s (2,496 irreducible k-points) on 4 vCPUs (AMD EPYC), summing to 1.7 min.", "Together these used 52 vCPU-minutes."]}}